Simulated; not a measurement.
{"formula": "Cs2LiCo(CN)6", "space_group": "Fm-3m", "property": "effective masses", "method": {"name": "r²SCAN without spin–orbit coupling or phonons, as the bare bands' conductivity masses, averaged over each edge's carriers at 300 K", "program": "The DFT code and BoltzTraP2 26.3.1"}, "notes": ["The distance to the next band is the least at one k-point, among the states within 0.1 eV of the edge.", "Coordinates of k are in the reciprocal axes of the conventional cell.", "The remaining notes are on the crystal's structure and ground state.", "The gap in r²SCAN is typically 20 to 30% too narrow, by our tests.", "r²SCAN puts the magnetic metals Cr, Fe and Co too low in energy beside many of their compounds, so this crystal's energy above the hull may be too high."], "caution": "Some of these results are doubtful; see the notes after them.", "values": {"electron_mass_mₑ": 18, "electron_density_of_states_mass_mₑ": 23, "effective_density_of_conduction_states_at_300_K_per_cm3": 2.8e+21, "conduction_bottom_at": "near k = (0.58, 0, 0)", "distance_to_the_next_conduction_band_eV": 0.0, "hole_mass_mₑ": 5.2, "hole_density_of_states_mass_mₑ": 17, "effective_density_of_valence_states_at_300_K_per_cm3": 1.7e+21, "valence_top_at": "X", "distance_to_the_next_valence_band_eV": 0.0}, "structure": {"cell": {"a": 10.463}, "sites": [["Cs", "8c", 0.25, 0.25, 0.25], ["Li", "4a", 0, 0, 0], ["Co", "4b", 0.5, 0.5, 0.5], ["C", "24e", 0.3213, 0, 0], ["N", "24e", 0.2103, 0, 0]], "relaxed_in": "r²SCAN", "starting_structure": "a calculated one from the Materials Project"}, "ground_state": {"method": "r²SCAN", "program": "dft", "energy_above_hull_meV_per_atom": 49, "magnetic_order": "none"}, "notes_on_the_results": {"notes": ["Two bands meet at the valence top.", "HSE06 puts the conduction bottom at Γ, so the electrons' masses may differ from these."], "on_the_method": {"known_error": "We have no test on bands as narrow as its electrons' and holes', whose masses depend strongly on the functional, and whose real carriers often hop as small polarons."}}, "run_times": {"this_property": ["r²SCAN single point with band energies, 2 runs (16 atoms, 3×3×3 k-mesh): 9 s (bands at 1 k-point) and 13 s (bands at 16 k-points) on 4 vCPUs (AMD EPYC).", "r²SCAN single point with band energies, 4 runs (16 atoms, 3×3×3 k-mesh): from 7 s (bands at 56 k-points) to 15 s (bands at 320 k-points) on 16 vCPUs (AMD EPYC), summing to 44 s.", "BoltzTraP2, band interpolation and Boltzmann transport (16 atoms, 5 bands, 126 irreducible k-points): 3 s on 4 vCPUs (Intel Xeon).", "Together these used 13 vCPU-minutes."]}}